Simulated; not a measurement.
{"formula": "W", "space_group": "Pm-3n", "property": "dilute substitutional solute", "of": {"solute": "Zn"}, "method": {"name": "r²SCAN supercell, relaxed in a fixed cell and corrected for its strain", "program": "dft", "known_error": "In pure non-magnetic metals, plain r²SCAN missed 22 measured heats of solution by 0.13 eV on average and up to 0.5, 32 changes of volume by 0.6 Å³ and up to 3.8, with transition metals' the worst, and 18 bindings with a vacancy by 0.07 eV and up to 0.2, and all three heats at saturation were 0.3 to 0.7 eV too high."}, "notes": ["One atom of Zn took the place of one of W in a supercell of 64 atoms that repeats every 10.1 Å, and the atoms were relaxed in the fixed cell. Each of two unlike sites was calculated.", "No site between the atoms was calculated. Each relaxation kept its starting symmetry, so a lower form with less would have been missed. Zero-point motion and the entropy of vibrations are left out.", "An element's sites are numbered in the order in which the structure lists them.", "The values leave out spin–orbit coupling.", "The remaining notes are on the crystal's structure and ground state.", "A real form can lie above another if it is made at high pressure or temperature. DFT can also misrank two forms, as r²SCAN puts rutile above anatase, and hcp Co above bcc."], "structure": {"cell": {"a": 5.054}, "sites": [["W", "2a", 0, 0, 0], ["W", "6c", 0.25, 0, 0.5]], "relaxed_in": "r²SCAN", "starting_structure": "a calculated one from the Open Quantum Materials Database"}, "values": {"replaces": "W", "site": ["W", "2a", 0, 0, 0], "heat_of_solution_from_its_element_eV": 0.98, "the_same_with_the_replaced_atom_put_in_its_reference_form_eV": 0.87, "heat_of_solution_at_saturation_eV": null, "change_of_volume_Å3_per_solute_atom": -3.4, "strongest_binding_with_a_neighbouring_vacancy_eV": 0.21}, "ground_state": {"method": "r²SCAN", "program": "dft", "energy_above_hull_meV_per_atom": 111, "magnetic_order": "none"}, "notes_on_the_results": {"notes": ["Its heat of solution on W1 is 0.87 eV, counted from hcp Zn (space group P6_3/mmc). It would be 1.43 eV on W2. None of the compounds of Zn that were calculated would form first, so the heat at saturation is the same. The higher that is, the less dissolves. The heats in these notes put the replaced atom in its element's reference form, which by this method lies 110 meV per atom below the host. That lowers them by as much, or by more where a compound sets one. The heat at saturation isn't settled for this form of the host, and is only for information.", "Relaxing moves the nearest atoms: 12 W by 0.01 Å inwards on average. By the cell's stress and the host's bulk modulus, each atom of Zn would shrink the crystal by 3.4 Å³, or 21% of a mean atom's volume. No moment was put on the solute.", "Its binding energy with a vacancy of W2 at 2.83 Å is 0.21 eV, so they attract. There the Zn, which is on W1, moves 0.03 Å towards the empty site. That is counted from the solute and the vacancy in cells of their own, with every cell corrected for its strain.", "The remaining notes are on the crystal's structure and ground state.", "The crystal lies 111 meV per atom above another structure of this formula, a measured one (COD 9006486) in space group Im-3m."]}, "run_times": {"this_property": ["Choice of a supercell: 2 s on 16 vCPUs (AMD EPYC).", "r²SCAN single point, 3 runs (8 atoms, 1,024 k-points): 7 to 11 s each on 4 vCPUs (AMD EPYC), summing to 27 s.", "r²SCAN single point, 8 runs: from 28 s (64 atoms, 3×3×3 k-mesh, spin-polarised) to 4.3 min (64 atoms, 128 k-points) on 16 vCPUs (AMD EPYC), summing to 18 min.", "r²SCAN relaxation in a fixed cell, 8 runs (3×3×3 k-mesh): from 22 s (64 atoms, 3 steps) to 2.1 min (63 atoms, 6 steps) on 16 vCPUs (AMD EPYC), summing to 8.5 min.", "Together these used 7.0 vCPU-hours.", "Its runs, timed or not, include those on the perfect crystal, but not any shared ones behind its elements' energies and its competing phases."]}}